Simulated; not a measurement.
{"formula": "Mn2RhPd", "space_group": "Cmmm", "property": "magnetic ground state among collinear orders", "method": {"name": "r²SCAN", "program": "dft", "known_error": "On metals of V to Ni other than oxides and halides in our tests, it told rightly whether a magnet has a net moment or is an antiferromagnet in 82 of 96, made strong magnets' net moments 14% too large on average, and gave moments to 13 of 22 that have no magnetic order. Its competing phases and elements may have used any of our builds. Put on one zero, their energies agreed within 0.13 meV per atom in nine of ten, but about one magnetic run in fifty ended in another state."}, "notes": ["The moments are spins alone, and a site's is that within a sphere whose radius is about 0.4 of its atom's shortest bond.", "Plain r²SCAN's moments in the antiferromagnetic metals that we tested were about right where the measured ones are large, but 1 to 2 μB too high where those are about 2 μB or less. Plain r²SCAN also gives moments, small or large, to many metals that have no magnetic order.", "r²SCAN's large moments on Mn made several metals' volumes over 5% too large in our tests."], "caution": "Some of these results are doubtful; see the notes after them.", "structure": {"cell": {"a": 5.665, "b": 7.169, "c": 2.816}, "sites": [["Mn", "4e", 0.25, 0.25, 0], ["Rh", "2c", 0.5, 0, 0.5], ["Pd", "2d", 0, 0, 0.5]], "relaxed_in": "r²SCAN", "starting_structure": "a calculated one from the Alexandria database"}, "values": {"magnetic_order": "antiferromagnetic", "kind_of_order_is_decided_in_this_method": true, "net_moment_μB_per_formula_unit": 0.0, "site_moments_μB": {"Mn": [4.01, -4.01]}, "list_of_orders": [{"order": "the ground state's order (spins opposed in all of the Mn–Mn pairs at 2.82 Å and half at 3.23 Å)", "energy_meV_per_magnetic_atom": -67}, {"order": "spins opposed in all of the Mn–Mn pairs at 2.82 Å and all at 3.23 Å", "energy_meV_per_magnetic_atom": -6.8}, {"order": "spins opposed in all of the Mn–Mn pairs at 2.82 Å and none at 3.23 Å", "energy_meV_per_magnetic_atom": -3.3}, {"order": "parallel spins", "energy_meV_per_magnetic_atom": 0}]}, "ground_state": {"method": "r²SCAN", "program": "dft", "energy_above_hull_meV_per_atom": 15}, "notes_on_the_results": {"notes": ["By their coarse meshes of k-points, the list's energies can be several meV off.", "The crystal's relaxation began in space group P4/mmm with 4 atoms in the primitive cell, and didn't keep that symmetry.", "Spins are opposed in all of the Mn–Mn pairs at 2.82 Å and in all at 2.83 Å.", "This is the lowest state found from 21 collinear starts. The list's distances and energies, per Mn, are from rougher runs with fewer k-points, on one structure from earlier in the search, far from the final one. With the two compared states relaxed and with the full k-points, this state lies 20 meV per Mn below parallel spins. The list leaves out further states, from +18.9 up."]}}